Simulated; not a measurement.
{"material": "Ni₃Sn₂ with Cu on 1 of 12 Ni sites", "family": "alloyed compounds of solder joints and wire bonds", "design": {"compound": "Ni3Sn2", "pad_additive": "Cu", "pad_percent": 10, "solder_additive": "none", "solder_percent": 40}, "formula": "Ni11CuSn8", "started_from": "a structure of the plain compound from a list of calculated crystals, which a learned potential may have relaxed", "space_group_of_that_start": "Pnma", "method": "r²SCAN, at 0 K, with the cell and atoms relaxed and without spin–orbit coupling", "check_against_measurements": {"summary": "For plain compounds the change of volume passed its check against diffraction, where differences between two missed by 1.6 percentage points (root mean square, 106 crystals), or 2.1 for those of Fe and Co (19). So did an additive's effect on it in alloys without Fe or Co, missing by 0.8 in 10 series. The heat was compared with calorimetry on 52 crystals, and on 11 additions, whose effects it missed by 3.7 kJ for each mole of atoms, against a bar of 2.5, and the energy above rivals is unchecked.", "properties": {"change of volume": {"bar": "missed, with an error in an additive's effect of 1.01 percentage points in alloys with Fe or Co, the only ones that missed, against a bar of 1 and 1.7 for predicting no change", "least_change_taken_as_resolved": "2.2 percentage points"}, "heat of reaction": {"bar": "missed, with an error in a change of 11 kJ for each mole of atoms, against a bar of 8 and 27 for predicting no change", "least_change_taken_as_resolved": "11.1 kJ/mol of atoms"}}}, "warnings": "The compound is in the lowest of the ordered structures that were tried, which isn't always the one that is known, and it may form only when hot or under pressure. Most measured compounds of Cu, Ni, Fe and Co give out more heat than is calculated, so a positive heat needn't mean that one doesn't form. The rivals are the elements and a list of binary compounds, calculated in the same way, with no solid solutions or ternary compounds. Phonons aren't tested.", "volume_change_on_forming_from_the_solid_elements_percent": -13.93, "heat_of_formation_kJ_per_mole_of_atoms": -24.2, "energy_above_its_rivals_kJ_per_mole_of_atoms": 0.3, "rivals_lowest_mixture_by_shares_of_the_atoms": {"Cu": 0.05, "Ni3Sn2": 0.75, "NiSn": 0.2}, "largest_move_of_an_atom_on_relaxing_angstrom": 0.07, "largest_strain_of_the_cells_shape_percent": 0.3, "passes_the_test_of_stability": true, "test_of_stability": "On relaxing, no atom moves by over 0.6 Å and the cell's shape strains by at most 12%. The crystal also lies at most 5 kJ for each mole of atoms above its rivals, or, if the compound without additives already lies above its own rivals, at most 5 kJ more than that.", "volume_cubic_angstrom_per_atom": 14.961, "density_g_per_cm3": 9.206, "structure_before_relaxing": {"cell_angstrom": [[5.1735, 0.0, 0.0], [0.0, 7.1094, 0.0], [0.0, 0.0, 8.1304]], "symbols": ["Ni", "Ni", "Cu", "Ni", "Ni", "Ni", "Ni", "Ni", "Ni", "Ni", "Ni", "Ni", "Sn", "Sn", "Sn", "Sn", "Sn", "Sn", "Sn", "Sn"], "fractional_positions": [[0.25, 0.59195, 0.12693], [0.75, 0.40805, 0.87307], [0.0042, 0.26385, 0.12473], [0.5042, 0.73615, 0.87527], [0.9958, 0.23615, 0.62473], [0.5042, 0.23615, 0.62473], [0.9958, 0.73615, 0.87527], [0.4958, 0.26385, 0.12473], [0.0042, 0.76385, 0.37527], [0.25, 0.09195, 0.37307], [0.4958, 0.76385, 0.37527], [0.75, 0.90805, 0.62693], [0.25, 0.93929, 0.09657], [0.25, 0.40361, 0.8592], [0.75, 0.59639, 0.1408], [0.75, 0.09639, 0.3592], [0.25, 0.90361, 0.6408], [0.25, 0.43929, 0.40343], [0.75, 0.06071, 0.90343], [0.75, 0.56071, 0.59657]]}, "structure_after_relaxing": {"cell_angstrom": [[5.1648, 0.002, -0.0105], [0.0027, 7.1237, 0.0072], [-0.0165, 0.0082, 8.1327]], "symbols": ["Ni", "Ni", "Cu", "Ni", "Ni", "Ni", "Ni", "Ni", "Ni", "Ni", "Ni", "Ni", "Sn", "Sn", "Sn", "Sn", "Sn", "Sn", "Sn", "Sn"], "fractional_positions": [[0.24623, 0.58765, 0.1276], [0.75652, 0.40694, 0.87496], [0.00561, 0.26952, 0.12758], [0.50371, 0.73385, 0.874], [0.9969, 0.23494, 0.62461], [0.50517, 0.23479, 0.62483], [0.99608, 0.7381, 0.87584], [0.49899, 0.26228, 0.12334], [0.00265, 0.76335, 0.3759], [0.24411, 0.09429, 0.36988], [0.49318, 0.76478, 0.37568], [0.74873, 0.90427, 0.62762], [0.25435, 0.93474, 0.0967], [0.2559, 0.40839, 0.85524], [0.74444, 0.60437, 0.13881], [0.74442, 0.09296, 0.36319], [0.24911, 0.90481, 0.63931], [0.25525, 0.44144, 0.40768], [0.7458, 0.0594, 0.90022], [0.75284, 0.55912, 0.59699]]}, "additives_sites": "One ordered arrangement, the lowest that the learned potential PET-MAD found on relaxing candidates. It also gave the starting volume.", "unused_percentage": "Where the design's additive is \"none\", nothing is added, and the percentage beside it has no effect.", "run_times": ["search of arrangements with the learned potential PET-MAD (20 atoms): 11 s on 16 vCPUs (AMD EPYC).", "r²SCAN relaxation of the cell, 2 runs (20 atoms): 841 to 2,266 s each on 16 vCPUs (AMD EPYC, Intel Xeon).", "r²SCAN bands in the DFT code (20 atoms): 192 s on 16 vCPUs (AMD EPYC)."]}